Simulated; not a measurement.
{"formula": "NaTl3Pa2S6", "space_group": "C2/m", "property": "band gap", "method": {"name": "HSE06, without phonons or spin–orbit coupling", "program": "dft", "known_error": "We have no test on such magnets, and in our tests on four magnetic dioxides of actinides HSE06 missed the measured gap by 0.3 eV on average."}, "notes": ["Whether the gap is direct is judged in the zone of the magnetic cell, which is twice as large as the crystal's primitive cell and folds its bands.", "Spin–orbit coupling, which is left out, may narrow this gap.", "In our tests on 202 insulators with thallium, it took 0.15 eV off the gap in the median, and up to 1.0.", "HSE06 with spin–orbit coupling isn't set up here for magnets.", "The remaining notes are on the crystal's structure and ground state.", "Few compounds of Pa have been made, so a missing competing phase is likelier than usual.", "A partly filled 5f shell has several states in r²SCAN, and a calculation can end in one that is up to 0.1 eV per atom above the lowest, with another gap and another ranking of the magnetic orders.", "r²SCAN puts the filled 5f levels of protactinium too high and the empty ones too low, which can close a gap.", "r²SCAN+rVV10 can give a metal moments that are too large, or that the real one lacks, and can choose the wrong order."], "caution": "Some of these results are doubtful; see the notes after them.", "structure": {"cell": {"a": 18.976, "b": 3.995, "c": 8.842, "beta": 109.82}, "sites": [["Na", "2a", 0, 0, 0], ["Tl", "2c", 0, 0, 0.5], ["Tl", "4i", 0.3457, 0, 0.1724], ["Pa", "4i", 0.3356, 0, 0.6818], ["S", "4i", 0.1686, 0, 0.111], ["S", "4i", 0.1798, 0, 0.5458], ["S", "4i", 0.4788, 0, 0.7585]], "relaxed_in": "r²SCAN+rVV10", "starting_structure": "a calculated one from the Alexandria database"}, "values": {"band_gap_eV": 1.65, "gap_type": "direct", "least_direct_gap_eV": 1.65, "band_gap_with_spin_orbit_eV": null, "sizes_of_the_largest_moments_within_atomic_spheres_μB": {"Pa": 0.88}}, "ground_state": {"method": "r²SCAN+rVV10", "program": "dft", "energy_above_hull_meV_per_atom": 51, "band_gap_eV": 0.0, "band_gap_with_spin_orbit_eV": 0.0, "magnetic_order": "antiferromagnetic", "kind_of_order_is_decided_in_this_method": false}, "notes_on_the_results": {"notes": ["HSE06's state is the lower of two that were found with the d or f orbitals filled differently, by 13 meV per atom.", "The structure was relaxed as a metal's, since r²SCAN+rVV10 leaves it no gap.", "The remaining notes are on the crystal's structure and ground state.", "The ground state's moments on protactinium are the spins alone, without the orbital moments that spin–orbit coupling brings. The real moments on protactinium, and their order, may be quite different, or they may vanish.", "The magnetic order is undecided, since the lowest states are too close to rank with confidence."]}, "run_times": {"this_property": ["HSE06 single point with band energies, 4 runs (24 atoms, 24 k-points, spin-polarised): from 7.2 min to 22 min (both of those: bands at 4 k-points) on 32 vCPUs (Intel Xeon), summing to 62 min.", "PBEsol+U single point, 2 runs (24 atoms, 12 k-points, spin-polarised): 45 s to 6.3 min each on 4 vCPUs (AMD EPYC).", "PBEsol+U search for the lowest filling of the orbitals (24 atoms, 12 k-points, spin-polarised, light settings): 8.0 min on 4 vCPUs (AMD EPYC).", "Together these used 34 vCPU-hours."]}}